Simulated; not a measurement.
{"title": "Selective deposition: binding and first reactions of Ru(dmpd)₂ [bis(2,4-dimethylpentadienyl)ruthenium] on amorphous HfO₂ with 6.7 OH per nm²", "notation": "A star marks what is bound to the surface. dmpd is 2,4-dimethylpentadienyl.", "series": [{"series": "Selective deposition: Ru(dmpd)₂ [bis(2,4-dimethylpentadienyl)ruthenium] on each surface", "what_changes": "the surface"}, {"series": "Selective deposition: each precursor on amorphous HfO₂ with 6.7 OH per nm²", "what_changes": "the precursor"}], "method": {"slab": "The slab was cut from a glass that the learned potential PET-MAD-S 1.6 quenched from the melt, and that r²SCAN+rVV10 relaxed to zero stress. Its lower part is held, and carries three split water molecules. That potential placed the water, and annealed the slab, and r²SCAN+rVV10 then chose among several forms. For this record DFT relaxed all but the 49 held atoms of the slab's 105 (Hf₂₈H₁₄O₆₃), in a periodic cell of 11.05 by 10.82 Å at 92° (1.19 nm²) that is 35 Å high.", "dft": "Plane-wave PAW DFT, with a cutoff of 540 eV (around which the plane waves fade out), the Γ point alone, Gaussian smearing of 0.01 eV and a dipole correction. Each gas is one molecule in a box, at the same cutoff. Structures were converged on r²SCAN+rVV10's own forces, to 0.03 eV/Å unless a doubt says otherwise, by our optimiser, in which a learned potential only chooses the next point. Each energy is then a single point with a search for lower electronic states, magnetic ones included. The values in HSE06-D3(BJ), optB88-vdW, rev-vdW-DF2 and ωB97M-V are such single points on r²SCAN+rVV10's structures, and not those methods' own minima or saddles.", "search_for_poses": "Poses of the whole molecule were proposed by the learned potential PET-MAD-S 1.6.0 and another learned potential, from 240 starts and by brief heating. DFT relaxed 6 of the lowest. The bound state is the lowest that stayed whole, of those and of the reactions' own starts, and a lower one may exist.", "search_for_reactions": "The sorts of reaction were chosen by rule, from the molecule's groups and the face's sites. Each was searched with the potential PET-MAD (PET-MAD-S 1.6, learned from r²SCAN without spin), with D3(BJ) added, from many docked starts at a few sites of each kind and from the lowest poses, by climbing from half-made bonds and by driving them. A second search with a learned potential proposed further paths. DFT followed the likeliest paths of the likeliest sorts, going by their tops and by how firmly their products are held. A product is its own path's, and a lower one may lie at another site. A saddle has a negative curvature in DFT, and was followed down on both sides. No barrier was searched for between the gas, the bound state and a path's own start. A lower path, or another reaction altogether, may exist.", "warnings": "The optimiser's points go through the program's interface for dynamics, which can warn of a trajectory's energy whenever the search jumps to an unrelated structure. A real change of electronic state at a given structure shows against its single point, and is then listed as a doubt.", "states": "All of these are r²SCAN+rVV10's, unless a key names another method. An atom's number is its place in the cell, and a bonded neighbour is any atom within about 1.3 times the sum of the covalent radii, which at a saddle can be a mere contact. Energies count from the surface before the step, with any arriving gas far away. An imaginary wavenumber is from DFT's curvature along a direction that the optimiser's model gave, so its size is a lower limit. A slab's gap and edges are those of the whole thin slab at its k-points, surface states and underside included, so they aren't the material's own. Where a molecule has no bound empty level, its LUMO is a state of its box. The dipole is the whole cell's, and is positive where its positive end is on top. Lists of vibrations hold the other atoms still, and so can give a smaller imaginary one. Positions are those of the molecule and the atoms that hold it, with the vacuum along +z."}, "known_errors": ["This method's transition states missed our check against measurements: r²SCAN+rVV10 put 18 of 19, mostly of small molecules on silicon and metals, lower against the gas than experiments do, and was off by 0.38 eV on average (76% of their mean size, or 3.7 decades in a rate at 250 °C), and rev-vdW-DF2 by 0.30 eV (59%). A second check judged r²SCAN+rVV10's mean errors by pass marks that we fixed beforehand. Its measurements are mostly of small molecules, and its desorptions mostly of weakly bound ones, near 200 K. The 55 free-energy barriers to desorption from metals were 22% off, mostly too high, which passes, but is no better than guessing one value for all (rev-vdW-DF2 was 30% off, mostly too low, and misses). Without Au and Ag r²SCAN+rVV10's error is 32%, which would miss. The 31 on bare oxides and graphite were 18% off, which passes (rev-vdW-DF2 was 29% off, and misses). The 20 prefactors of desorption were 1.5 decades off, mostly too high, which only just passes, but is no better than guessing one value for all. The 16 free-energy barriers to a first reaction on metals were 26% off, mostly too low, which misses (rev-vdW-DF2 was 26% off, mostly too low, and misses). The 14 free-energy barriers to a layer's decomposition on metals were 51% off, mostly too high, which misses, and is no better than guessing one value for all (rev-vdW-DF2 was 50% off, and misses). The worst was four times too high, in a perfect layer that left its fragments no free site, and 3 more layers gave no value. The 10 chances that a precursor reacts at a collision were 4.2 decades off, too high in 8, which misses, and is no better than guessing one value for all (rev-vdW-DF2 was 4.0 decades off, too high in 8, and misses). About half of those references are our estimates from the dose that saturates a face, whereas the calculation is for its best site. The 12 chances that H₂ or CH₄ reacts at a collision with a metal were 1.6 decades off, too high in 12, which passes (rev-vdW-DF2 was 1.0 decades off, too high in 10, and passes). The 43 full layers' densities were 27% off, which misses. On metals the outcome was right for 42 of 43 molecules that react on heating, and 18 of 27 that leave whole, which misses. Another 5 of its slowest cases hadn't ended. No rate was checked for a precursor of Mo, Ru or Hf, on a native oxide, or for any precursor on a layer.", "In r²SCAN+rVV10, 39 bound states moved by 0.02 eV on average (1% of the binding), and by 0.2 eV at most. The tops of 34 fastest reactions moved by 0.11 eV (11% of the barrier): four were lower by 0.1 to 0.5 eV, and three were higher, the worst by 0.8 and 1.2 eV. Once a slower reaction's top fell by 0.5 eV, which made it the fastest. Both searches share their potentials and their rules for sites, so they can miss the same path.", "Outside the rates, energies are electronic ones, extrapolated to no smearing, with no zero-point, thermal or entropy terms and no spin–orbit coupling. They hold for this slab and coverage, and the slab's size wasn't varied for this case.", "The face is one ideal slab, without steps, defects or impurities other than any that its description names, and it carries one such molecule in each cell.", "These are calculated steps on ideal slabs, and no forecast of whether or where a film grows, even where the methods agree. A rule that we built on such steps called 22 of 50 published cases of selective deposition rightly (44%), where always saying “no selectivity” gets 25."], "doubts": ["This is one patch of 1.2 nm² of one glass, whose sites differ from each other and from other patches'."], "binding": {"value": {"quantity": "adsorption energy, which is negative where it binds. With its sign turned it's the barrier to desorption, if none lies in the way of adsorption", "eV": {"r²SCAN+rVV10": -1.49, "HSE06-D3(BJ)": -1.72, "optB88-vdW": -1.59, "rev-vdW-DF2": -1.2, "ωB97M-V": -1.64}, "agreement": "The slab's 5 methods with dispersion agree on the sign, and span 0.52 eV, or 35% of r²SCAN+rVV10's value."}, "relaxed_poses_above_the_lowest_in_r²SCAN+rVV10_eV": "0.00, 0.00, 0.08, 0.13, 0.22, 0.22. These are the relaxations' own energies, before any search for a lower magnetic state.", "held_by": "no bond or hydrogen bond, going by distances", "shortest_distances_Å": {"its C to the face's Hf": 3.06}, "states": {"the surface alone": {"bonded_neighbours_Å": {"Hf73": "O59 1.95, O63 2.05, O76 2.08, O77 2.09, O66 2.20, O67 2.23"}, "bader_charges_e": {"Hf73": 2.67}, "gap_eV": {"r²SCAN+rVV10": 4.29, "HSE06-D3(BJ)": 5.31}, "band_edges_from_the_vacuum_eV": {"r²SCAN+rVV10": {"highest_filled": -5.69, "lowest_empty": -1.4}, "HSE06-D3(BJ)": {"highest_filled": -6.39, "lowest_empty": -1.07}}, "dipole_e_Å": 0.45}, "the free molecule": {"bonded_neighbours_Å": {"Ru106": "10 C at 2.17 to 2.22", "C107": "H115 1.08, H114 1.09, C108 1.42, Ru106 2.19", "H115": "C107 1.08"}, "bader_charges_e": {"Ru106": 0.81, "C107": -0.13, "H115": 0.01}, "homo_lumo_gap_eV": {"r²SCAN+rVV10": 3.61, "HSE06-D3(BJ)": 4.72}}, "the bound molecule": {"bonded_neighbours_Å": {"Hf73": "O59 1.96, O63 2.06, O76 2.08, O77 2.11, O66 2.20, O67 2.24", "Ru106": "10 C at 2.17 to 2.23", "C107": "H115 1.08, H114 1.09, C108 1.42, Ru106 2.17", "H115": "C107 1.08"}, "bader_charges_e": {"Hf73": 2.67, "Ru106": 0.79, "C107": -0.18, "H115": 0.03, "sum over the atoms from the gas": 0.03}, "gap_eV": {"r²SCAN+rVV10": 3.6, "HSE06-D3(BJ)": 4.73}, "dipole_e_Å": 0.64}}, "vibrations": {"method": "r²SCAN+rVV10, harmonic, with imaginary wavenumbers written as negative", "moving_atoms": "C14H22Ru", "zero_point_energy_less_the_reactants_eV": 0.04, "wavenumbers_per_cm": [3211, 3203, 3183, 3182, 3122, 3118, 3114, 3111, 3109, 3108, 3105, 3102, 3096, 3083, 3079, 3078, 3074, 3070, 3013, 3013, 3008, 2996, 1539, 1520, 1517, 1512, 1493, 1489, 1487, 1482, 1480, 1475, 1471, 1467, 1463, 1459, 1410, 1406, 1396, 1393, 1390, 1387, 1379, 1373, 1300, 1297, 1201, 1198, 1083, 1082, 1056, 1046, 1042, 1041, 1040, 1036, 1012, 1007, 1006, 1000, 981, 961, 945, 928, 920, 901, 882, 881, 873, 869, 854, 814, 796, 763, 618, 611, 572, 566, 546, 528, 456, 453, 443, 441, 432, 420, 405, 387, 377, 333, 321, 297, 253, 245, 240, 235, 215, 199, 192, 183, 172, 164, 143, 125, 79, 68, 54, 47, 38, 29, 25]}, "positions_Å": "O59 6.69 10.46 13.51; O63 8.56 12.54 14.23; O66 6.28 12.69 15.11; O67 7.95 8.76 14.85; Hf73 7.62 10.96 15.16; O76 9.64 10.51 15.38; O77 6.18 10.63 16.66; Ru106 8.21 13.62 19.49; C107 8.49 12.48 17.66; C108 9.77 12.90 18.13; C109 10.84 11.89 18.41; C110 10.03 14.27 18.40; C111 9.09 15.33 18.42; C112 9.53 16.66 18.98; C113 7.72 15.16 18.02; H114 8.31 11.41 17.72; H115 7.98 13.00 16.86; H116 10.40 10.94 18.73; H117 11.39 11.70 17.49; H118 11.54 12.24 19.17; H119 11.00 14.49 18.86; H120 8.71 17.17 19.47; H121 9.85 17.29 18.14; H122 10.37 16.56 19.67; H123 7.47 14.73 17.06; H124 7.08 16.00 18.28; C125 6.39 12.59 20.13; C126 7.53 11.87 20.63; C127 7.70 10.42 20.24; C128 8.57 12.48 21.37; C129 8.73 13.89 21.58; C130 10.07 14.37 22.08; C131 7.70 14.81 21.26; H132 5.79 12.01 19.43; H133 5.79 13.20 20.79; H134 7.26 10.22 19.27; H135 7.18 9.79 20.97; H136 8.75 10.11 20.23; H137 9.43 11.86 21.59; H138 10.27 15.38 21.72; H139 10.88 13.72 21.78; H140 10.06 14.42 23.18; H141 6.67 14.62 21.56; H142 7.98 15.86 21.29"}, "reactions": [{"sort": "exchange of its dmpd with the face's O–H", "equation": "O–H* + Ru(dmpd)₂ → O–Ru(dmpd)* + Hdmpd", "outcome": "All the structures that it had calculated, on any proposed path, were then linked to their near neighbours. The top that is given is the highest structure on the lowest such chain from the whole molecule to a product of this sort, perhaps at another site. That product is the one given on the surface. Any doubts or notes on a saddle or a path are the first search's. The product has a lower form, which DFT relaxed from another start, and the way to it wasn't calculated. The by-product was then taken away and the rest relaxed by DFT, with no saddle for its leaving searched for.", "doubts": ["Its top is the highest structure on the lowest way through all that DFT's search calculated, and may be no true saddle.", "Some of these results are doubtful; see the notes after them."], "values": [{"quantity": "barrier, from the bound molecule to the approximate top", "eV": {"r²SCAN+rVV10": 1.47, "HSE06-D3(BJ)": 1.68, "optB88-vdW": 1.33, "rev-vdW-DF2": 1.42, "ωB97M-V": 1.64}, "agreement": "The slab's 5 methods with dispersion span 0.35 eV, or 24% of r²SCAN+rVV10's value."}, {"quantity": "energy of the approximate top, from the reactants apart", "eV": {"r²SCAN+rVV10": -0.02, "HSE06-D3(BJ)": -0.04, "optB88-vdW": -0.25, "rev-vdW-DF2": 0.21, "ωB97M-V": 0.0}, "agreement": "The slab's 5 methods with dispersion disagree on the sign, and span 0.46 eV."}, {"quantity": "reaction energy with all the products on the surface, from the reactants apart", "eV": {"r²SCAN+rVV10": -0.5, "HSE06-D3(BJ)": -0.42, "optB88-vdW": -0.67, "rev-vdW-DF2": -0.21, "ωB97M-V": -0.35}, "agreement": "The slab's 5 methods with dispersion agree on the sign, and span 0.46 eV, or 92% of r²SCAN+rVV10's value."}, {"quantity": "reaction energy with the by-product in the gas, from the reactants apart", "eV": {"r²SCAN+rVV10": 0.27, "HSE06-D3(BJ)": 0.12, "optB88-vdW": 0.16, "rev-vdW-DF2": 0.43, "ωB97M-V": 0.18}, "agreement": "The slab's 5 methods with dispersion agree on the sign, and span 0.31 eV, or 115% of r²SCAN+rVV10's value."}, {"quantity": "the same, with the product in its settled form", "eV": {"r²SCAN+rVV10": 0.12, "HSE06-D3(BJ)": -0.02, "optB88-vdW": 0.04, "rev-vdW-DF2": 0.29, "ωB97M-V": 0.06}, "agreement": "The slab's 5 methods with dispersion lie on both sides of zero, and span 0.31 eV, or 258% of r²SCAN+rVV10's value."}, {"quantity": "desorption energy of the by-product, which includes the surface's relaxation afterwards, with no barrier searched for", "eV": {"r²SCAN+rVV10": 0.76, "HSE06-D3(BJ)": 0.55, "optB88-vdW": 0.83, "rev-vdW-DF2": 0.64, "ωB97M-V": 0.53}, "agreement": "The slab's 5 methods with dispersion agree on the sign, and span 0.30 eV, or 39% of r²SCAN+rVV10's value."}], "notes": ["Where two minima follow each other on the path, the saddle between them wasn't located. They can differ in conformation or in bonding."], "states": [{"state": "the approximate top", "lengths_Å": {"H99–C125": 1.1, "Ru106–O72": 3.24, "O72–H99": 2.03, "Ru106–C125": 2.89, "Ru106–C126": 2.27, "Ru106–C128": 2.19, "Ru106–C129": 2.18, "Ru106–C131": 2.18}, "bonded_neighbours_Å": {"O72": "Hf74 2.01, Hf55 2.06", "H99": "C125 1.10", "Ru106": "9 C at 2.18 to 2.27", "C125": "H132 1.09, H133 1.09, H99 1.10, C126 1.51", "C126": "C128 1.41, C127 1.50, C125 1.51, Ru106 2.27", "C128": "H137 1.09, C126 1.41, C129 1.43, Ru106 2.19", "C129": "C131 1.41, C128 1.43, C130 1.50, Ru106 2.18", "C131": "H141 1.08, H142 1.09, C129 1.41, Ru106 2.18"}, "bader_charges_e": {"O72": -1.32, "H99": 0.1, "Ru106": 0.83, "C125": -0.03, "C126": -0.09, "C128": -0.09, "C129": -0.06, "C131": -0.17}, "gap_eV": {"r²SCAN+rVV10": 1.49, "HSE06-D3(BJ)": 2.57}, "dipole_e_Å": 1.47}, {"state": "the settled product", "bonded_neighbours_Å": {"O72": "Hf74 2.04, Hf55 2.10, Ru106 2.09", "O103": "H104 0.98, Hf55 2.09, Ru106 2.11", "Ru106": "O72 2.09, O103 2.11, C113 2.10, C108 2.11, C107 2.11, C110 2.11, C111 2.12"}, "bader_charges_e": {"O72": -1.3, "O103": -1.25, "Ru106": 0.94}, "gap_eV": {"r²SCAN+rVV10": 2.44, "HSE06-D3(BJ)": 3.71}, "dipole_e_Å": 0.51}, {"state": "the products together on the surface", "bonded_neighbours_Å": {"O72": "Hf74 2.09, Hf55 2.19, Ru106 2.14", "H99": "C125 1.10", "Ru106": "8 C at 2.13 to 2.44, O72 2.14", "C125": "H133 1.09, H132 1.09, H99 1.10, C126 1.49", "C126": "C128 1.37, C125 1.49, C127 1.49", "C128": "H137 1.09, C126 1.37, C129 1.45, Ru106 2.44", "C129": "C131 1.41, C128 1.45, C130 1.50, Ru106 2.16", "C131": "H141 1.08, H142 1.09, C129 1.41, Ru106 2.23"}, "bader_charges_e": {"O72": -1.28, "H99": 0.08, "Ru106": 0.93, "C125": 0.01, "C126": -0.01, "C128": -0.1, "C129": -0.08, "C131": -0.17}, "gap_eV": {"r²SCAN+rVV10": 2.27, "HSE06-D3(BJ)": 3.24}, "dipole_e_Å": 1.17}, {"state": "the product without its by-product", "bonded_neighbours_Å": {"O72": "Ru106 2.05, Hf74 2.05, Hf55 2.12", "Ru106": "O72 2.05, O103 2.18, C113 2.09, C108 2.09, C107 2.12, C110 2.13, C111 2.13"}, "bader_charges_e": {"O72": -1.29, "Ru106": 0.92}, "gap_eV": {"r²SCAN+rVV10": 2.39, "HSE06-D3(BJ)": 3.69}, "dipole_e_Å": 0.71}], "vibrations_at_its_top": {"method": "r²SCAN+rVV10, harmonic, with imaginary wavenumbers written as negative", "moving_atoms": "C14H23ORu", "zero_point_energy_less_the_reactants_eV": 0.05, "wavenumbers_per_cm": [3255, 3218, 3205, 3140, 3133, 3125, 3120, 3118, 3115, 3113, 3110, 3105, 3101, 3084, 3081, 3074, 3069, 3035, 3019, 3014, 3003, 3002, 2866, 1570, 1539, 1533, 1520, 1508, 1498, 1491, 1489, 1483, 1480, 1476, 1471, 1466, 1459, 1456, 1436, 1415, 1413, 1403, 1397, 1390, 1388, 1385, 1359, 1298, 1285, 1223, 1177, 1085, 1076, 1074, 1061, 1045, 1039, 1036, 1019, 1013, 1009, 1006, 998, 982, 977, 952, 926, 923, 905, 882, 876, 873, 840, 814, 757, 730, 607, 587, 580, 568, 556, 527, 486, 459, 453, 445, 433, 424, 417, 384, 362, 356, 350, 323, 285, 272, 267, 250, 243, 239, 238, 214, 204, 187, 171, 164, 148, 123, 120, 99, 80, 71, 49, 44, 34, 26, -59]}, "positions_Å": {"the approximate top": "Hf55 4.23 4.62 16.83; O72 5.13 2.89 17.48; Hf74 4.94 1.45 16.09; H99 5.45 1.77 19.14; Ru106 7.82 2.89 19.29; C107 8.70 1.95 17.51; C108 9.77 2.33 18.33; C109 10.79 1.31 18.76; C110 9.84 3.62 18.92; C111 8.97 4.74 18.74; C112 9.21 5.97 19.56; C113 7.82 4.66 17.95; H114 8.59 0.88 17.41; H115 8.30 2.55 16.70; H116 10.42 0.30 18.63; H117 11.65 1.42 18.09; H118 11.14 1.47 19.78; H119 10.61 3.75 19.68; H120 8.26 6.42 19.87; H121 9.71 6.70 18.92; H122 9.84 5.78 20.43; H123 7.77 4.18 16.99; H124 7.09 5.45 18.10; C125 5.72 1.00 19.88; C126 7.19 0.90 20.19; C127 7.81 -0.41 19.83; C128 7.87 1.71 21.13; C129 7.58 3.08 21.45; C130 8.52 3.80 22.37; C131 6.53 3.77 20.81; H132 5.39 0.06 19.44; H133 5.13 1.19 20.78; H134 7.66 -0.64 18.77; H135 7.30 -1.21 20.38; H136 8.87 -0.46 20.07; H137 8.82 1.33 21.50; H138 8.51 4.87 22.17; H139 9.54 3.43 22.28; H140 8.20 3.66 23.40; H141 5.58 3.31 20.58; H142 6.48 4.84 20.97", "the product without its by-product": "Hf55 4.21 4.60 16.70; O72 5.18 2.88 17.49; Hf74 4.96 1.37 16.13; O103 5.20 5.35 18.45; Ru106 6.65 3.73 18.64; C107 8.14 2.25 18.30; C108 7.80 2.33 19.68; C109 7.19 1.15 20.38; C110 7.85 3.58 20.39; C111 8.02 4.87 19.81; C112 7.63 6.07 20.61; C113 8.30 4.99 18.41; H114 7.83 1.32 17.83; H115 9.04 2.69 17.88; H116 6.74 0.47 19.66; H117 7.96 0.60 20.93; H118 6.42 1.46 21.10; H119 7.45 3.56 21.40; H120 7.14 6.81 19.97; H121 8.52 6.55 21.04; H122 6.95 5.82 21.44; H123 9.16 4.51 17.95; H124 8.10 5.99 18.02"}, "notes_on_the_results": {"doubts": ["At saddle 2 none of the step's own bonds is clearly forming or breaking: each is either well beyond a bond's length or little changed by the unstable mode, in which H132 moves most. So it's either a very loose saddle or that of another motion on the way, such as a group's turning. Values that rest on it are this path's, and a better path may lie lower."]}}, {"sort": "scission of its Ru–dmpd bond", "equation": "Ru(dmpd)₂ → Ru(dmpd)* + dmpd*", "reacting_bonds": {"where_the_path's_search_began": "with the molecule's Ru brought to an OH bonded to two Hf, and its C to a Hf atom bonded to six O, across the bond between those", "bonds_to_form": ["Ru106–O77", "C125–Hf73"], "bonds_to_break": ["Ru106–C125", "Ru106–C126", "Ru106–C128", "Ru106–C129", "Ru106–C131"], "bonds_free_to_break_or_stay": ["O77–Hf73"]}, "outcome": "Two saddles were found on the path. Another proposed path has a saddle 0.75 eV lower in r²SCAN+rVV10, but was passed over, as its product was poorer or its other stages higher or not found.", "doubts": ["Some of these results are doubtful; see the notes after them."], "values": [{"quantity": "barrier, from the bound molecule to the highest saddle", "eV": {"r²SCAN+rVV10": 2.97, "HSE06-D3(BJ)": 2.98, "optB88-vdW": 2.91, "rev-vdW-DF2": 3.05, "ωB97M-V": 3.06}, "agreement": "The slab's 5 methods with dispersion span 0.15 eV, or 5% of r²SCAN+rVV10's value."}, {"quantity": "energy of the highest saddle, from the reactants apart", "eV": {"r²SCAN+rVV10": 1.48, "HSE06-D3(BJ)": 1.26, "optB88-vdW": 1.32, "rev-vdW-DF2": 1.84, "ωB97M-V": 1.43}, "agreement": "The slab's 5 methods with dispersion agree on the sign, and span 0.58 eV, or 39% of r²SCAN+rVV10's value."}, {"quantity": "reaction energy with all the products on the surface, from the reactants apart", "eV": {"r²SCAN+rVV10": 1.06, "HSE06-D3(BJ)": 0.8, "optB88-vdW": 0.93, "rev-vdW-DF2": 1.45, "ωB97M-V": 0.98}, "agreement": "The slab's 5 methods with dispersion agree on the sign, and span 0.65 eV, or 61% of r²SCAN+rVV10's value."}], "notes": ["Where two minima follow each other on the path, the saddle between them wasn't located. They can differ in conformation or in bonding."], "states": [{"state": "saddle 2", "is": "a saddle", "energy_eV": 1.48, "lengths_Å": {"Ru106–O77": 2.19, "C125–Hf73": 2.53, "Ru106–C125": 3.35, "Ru106–C126": 3.76, "Ru106–C128": 4.47, "Ru106–C129": 4.92, "Ru106–C131": 4.64, "O77–Hf73": 2.22}, "angles_deg": {"C125–Ru106–O77": 67, "C126–Ru106–O77": 85, "C128–Ru106–O77": 100, "C129–Ru106–O77": 106, "C131–Ru106–O77": 103, "Hf73–O77–Ru106": 107, "Ru106–C125–Hf73": 73, "O77–Hf73–C125": 85}, "imaginary_wavenumber_per_cm": 81, "bonded_neighbours_Å": {"Hf73": "O59 2.03, O63 2.06, O76 2.07, O66 2.22, O77 2.22, O67 2.33, C125 2.53", "O77": "H105 0.97, Ru106 2.19, Hf73 2.22, Hf74 2.38", "Ru106": "C113 2.09, C107 2.09, C111 2.09, C108 2.11, C110 2.12, O77 2.19, O100 2.35", "C125": "H133 1.09, H132 1.10, C126 1.44, Hf73 2.53", "C126": "C128 1.37, C125 1.44, C127 1.51", "C128": "H137 1.09, C126 1.37, C129 1.45", "C129": "C131 1.35, C128 1.45, C130 1.51", "C131": "H141 1.08, H142 1.08, C129 1.35"}, "bader_charges_e": {"Hf73": 2.67, "O77": -1.28, "Ru106": 0.87, "C125": -0.4, "C126": 0.01, "C128": -0.05, "C129": -0.03, "C131": -0.1, "sum over the atoms from the gas": 0.01}, "gap_eV": {"r²SCAN+rVV10": 1.82, "HSE06-D3(BJ)": 2.66}, "dipole_e_Å": 0.46, "other_bonds_since_the_reactants": "Hf24–O51 and O100–Ru106 formed, and O51–Hf55 parted"}, {"state": "the path's end", "is": "a minimum", "energy_eV": 1.06, "lengths_Å": {"Ru106–O77": 2.1, "C125–Hf73": 2.62, "Ru106–C125": 4.26, "Ru106–C126": 4.52, "Ru106–C128": 4.96, "Ru106–C129": 5.27, "Ru106–C131": 5.13, "O77–Hf73": 2.2}, "bonded_neighbours_Å": {"Hf73": "O63 2.04, O76 2.06, O59 2.06, O77 2.20, O66 2.21, O67 2.42, C125 2.62", "O77": "H105 0.97, Ru106 2.10, Hf73 2.20, Hf74 2.48", "Ru106": "C107 2.06, C111 2.08, C113 2.13, C108 2.13, C110 2.14, O77 2.10, O100 2.17", "C125": "H133 1.09, H132 1.09, C126 1.44, Hf73 2.62", "C126": "C128 1.38, C125 1.44, C127 1.51", "C128": "H137 1.09, C126 1.38, C129 1.44", "C129": "C131 1.36, C128 1.44, C130 1.51", "C131": "H141 1.08, H142 1.09, C129 1.36"}, "bader_charges_e": {"Hf73": 2.67, "O77": -1.27, "Ru106": 0.91, "C125": -0.36, "C126": -0.02, "C128": -0.07, "C129": -0.03, "C131": -0.12, "sum over the atoms from the gas": -0.03}, "gap_eV": {"r²SCAN+rVV10": 1.82, "HSE06-D3(BJ)": 2.66}, "dipole_e_Å": 0.48, "other_bonds_since_the_reactants": "Hf24–O51 and O100–Ru106 formed, and O51–Hf55 parted"}], "notes_on_the_results": {"doubts": ["By saddle 2, Hf24–O51 formed, and O51–Hf55 parted too. The energies include that.", "Another proposed path, which might be lower, came to nothing in DFT. The path has a hump, at which no saddle was found.", "In saddle 2 the molecule comes within 2.4 Å of its periodic image, so the values are those of a crowded layer.", "At saddle 2 none of the step's own bonds is clearly forming or breaking: each is either well beyond a bond's length or little changed by the unstable mode, in which Ru106 moves most. So it's either a very loose saddle or that of another motion on the way, such as a group's turning. Values that rest on it are this path's, and a better path may lie lower."]}}], "rates": {"about": "Rates are by transition-state theory, from each named method's energies on r²SCAN+rVV10's structures, with a value for each temperature. The spread is the range of the methods' logarithms. rev-vdW-DF2 and optB88-vdW are close kin, so their agreement shows little. Gases are ideal, with their translation, rigid rotation, symmetry number and spin. Calculated vibrations are r²SCAN+rVV10's harmonic ones, of the whole molecule and of the surface's light atoms that it engages. A small imaginary one counts as real, and any under 50 cm⁻¹ is raised to that. Estimated vibrations come from a rule of ours, which turns a gas's rigid motions into soft vibrations and is fitted to calculated ones, so their prefactors are only typical ones. On 919 calculated states, most of them outside that fit, it misses the free energy's thermal part by 12% on average (about 13-fold in a rate at 280 °C), and by far more with bulky ligands, so it's shifted to match a like calculated state where there is one. Every site is taken to cover 0.2 nm², to match the calculated one, to ignore its neighbours and to trap each molecule that strikes it while it's empty. Desorption follows from that by detailed balance. “At once” marks a constant over kT/h, about 10¹³ s⁻¹, where this theory fails and no spread is given. A reaction's rate is how fast an unreacted site is converted for good, if that were its only reaction. A product can fall back until its by-product leaves, or until a further step uses it up, which is assumed to take a second. Only the time that a site spends unreacted is counted, so a rate can exceed that step's. The rate includes the wait for a molecule, so it can't exceed the collisions, and methods that all reach that limit may still differ on the barrier. Tunnelling, other conformers and a weakly bound molecule's free gliding are left out, so the spread isn't the whole error. These are single steps on an ideal face, and not rates of growth.", "celsius": [150, 250, 350, 450], "gas_pressure_Pa": 10, "log10_collisions_with_a_site_per_second": [4.2, 4.1, 4.1, 4.1], "the_whole_molecule": {"vibrations": "calculated", "entropy_of_adsorption_J_per_mol_K_at_250_C_and_1_bar": -190, "desorption": {"log10_prefactor_per_second_at_250_C": 17.9, "arrhenius_activation_energy_eV_at_250_C": {"r²SCAN+rVV10": 1.37, "rev-vdW-DF2": 1.08, "optB88-vdW": 1.46, "HSE06-D3(BJ)": 1.6, "ωB97M-V": 1.52}, "log10_rate_constant_per_second": {"r²SCAN+rVV10": [1.5, 4.7, 6.8, 8.3], "rev-vdW-DF2": [5.0, 7.5, 9.1, 10.3], "optB88-vdW": [0.4, 3.8, 6.0, 7.6], "HSE06-D3(BJ)": [-1.2, 2.4, 4.9, 6.7], "ωB97M-V": [-0.2, 3.2, 5.6, 7.2], "spread": [6.2, 5.1, 4.2, 3.6]}}, "log10_share_of_sites_taken_if_it_did_not_react": {"r²SCAN+rVV10": [0.0, -0.7, -2.7, -4.2], "rev-vdW-DF2": [-0.9, -3.3, -5.0, -6.2], "optB88-vdW": [0.0, -0.2, -1.9, -3.6], "HSE06-D3(BJ)": [0.0, 0.0, -0.9, -2.6], "ωB97M-V": [0.0, -0.1, -1.5, -3.2], "spread": [0.9, 3.3, 4.1, 3.6]}}, "reactions": [{"equation": "O–H* + Ru(dmpd)₂ → O–Ru(dmpd)* + Hdmpd", "note": "An approximate top stands in for its transition state, so its rate is rough.", "vibrations": "calculated", "over_its_transition_state_from_the_bound_molecule": {"log10_prefactor_per_second_at_250_C": 12.5, "arrhenius_activation_energy_eV_at_250_C": {"r²SCAN+rVV10": 1.47, "rev-vdW-DF2": 1.42, "optB88-vdW": 1.34, "HSE06-D3(BJ)": 1.68, "ωB97M-V": 1.64}, "log10_rate_constant_per_second": {"r²SCAN+rVV10": [-5.0, -1.6, 0.6, 2.3], "rev-vdW-DF2": [-4.4, -1.1, 1.1, 2.6], "optB88-vdW": [-3.4, -0.3, 1.7, 3.2], "HSE06-D3(BJ)": [-7.5, -3.7, -1.1, 0.8], "ωB97M-V": [-7.0, -3.3, -0.7, 1.1], "spread": [4.1, 3.4, 2.8, 2.4]}}, "log10_reverse_rate_constant_per_second": {"r²SCAN+rVV10": [7.8, 8.9, 9.6, 10.1], "rev-vdW-DF2": [8.4, 9.3, 10.0, 10.5], "optB88-vdW": [8.4, 9.4, 10.0, 10.5], "HSE06-D3(BJ)": [8.9, 9.8, 10.4, 10.8], "ωB97M-V": [9.2, 10.0, 10.6, 11.0], "spread": [1.4, 1.1, 1.0, 0.9]}, "desorption_of_its_by_product": {"log10_rate_constant_per_second": {"r²SCAN+rVV10": [12.3, "at once", "at once", "at once"], "rev-vdW-DF2": ["at once", "at once", "at once", "at once"], "optB88-vdW": [11.5, "at once", "at once", "at once"], "HSE06-D3(BJ)": ["at once", "at once", "at once", "at once"], "ωB97M-V": ["at once", "at once", "at once", "at once"]}}, "log10_chance_that_a_colliding_molecule_reacts_before_it_leaves": {"r²SCAN+rVV10": [-6.5, -6.3, -6.1, -6.0], "rev-vdW-DF2": [-9.3, -8.6, -8.0, -7.6], "optB88-vdW": [-3.8, -4.1, -4.3, -4.4], "HSE06-D3(BJ)": [-6.3, -6.1, -6.0, -5.8], "ωB97M-V": [-6.8, -6.5, -6.3, -6.1], "spread": [5.5, 4.5, 3.7, 3.2]}, "log10_rate_per_site_per_second_if_it_were_the_only_reaction": {"r²SCAN+rVV10": [-5.0, -2.3, -2.0, -1.9], "rev-vdW-DF2": [-5.2, -4.4, -4.0, -3.6], "optB88-vdW": [-3.4, -0.5, -0.2, -0.3], "HSE06-D3(BJ)": [-7.5, -3.7, -1.9, -1.8], "ωB97M-V": [-7.0, -3.3, -2.2, -2.1], "spread": [4.1, 3.9, 3.8, 3.3]}}, {"equation": "Ru(dmpd)₂ → Ru(dmpd)* + dmpd*", "note": "By r²SCAN+rVV10 at 150 °C its product mostly falls back, so its rate rests on the assumed further step, and would be higher if that is quicker.", "vibrations": "calculated and estimated", "over_its_transition_state_from_the_bound_molecule": {"log10_prefactor_per_second_at_250_C": 12.5, "log10_rate_constant_per_second": {"r²SCAN+rVV10": [-23.0, -16.2, -11.6, -8.2], "rev-vdW-DF2": [-23.9, -16.9, -12.2, -8.8], "optB88-vdW": [-22.2, -15.6, -11.1, -7.8], "HSE06-D3(BJ)": [-23.1, -16.3, -11.7, -8.3], "ωB97M-V": [-24.1, -17.1, -12.3, -8.9], "spread": [1.9, 1.5, 1.2, 1.1]}}, "log10_rate_per_site_per_second_if_it_were_the_only_reaction": {"r²SCAN+rVV10": [-30.5, -25.4, -23.6, -22.3], "rev-vdW-DF2": [-32.6, -29.1, -26.8, -25.1], "optB88-vdW": [-30.1, -24.6, -22.6, -21.4], "HSE06-D3(BJ)": [-30.3, -24.6, -21.6, -20.6], "ωB97M-V": [-31.3, -25.5, -22.9, -21.8], "spread": [2.5, 4.5, 5.2, 4.5]}}]}, "run_times": ["placing of the adsorbate's starts, by geometry alone: 9 s on 4 vCPUs (Intel Xeon).", "relaxations with a learned potential, and not DFT, 2 runs (142 atoms): 2 to 42 s each on one shared H100.", "anneals by molecular dynamics, and relaxations with a learned potential, and not DFT, 3 runs (123 to 142 atoms): 21 to 78 s each on one shared H100.", "search for poses with the learned potential PET-MAD-S 1.6.0 and D3 (142 atoms): 1,395 s on 16 vCPUs (AMD EPYC).", "r²SCAN+rVV10 relaxation, with the learned potential PET-MAD choosing the steps, 17 runs (105 to 142 atoms): 51 to 484 s each on 16 vCPUs (AMD EPYC, Intel Xeon).", "r²SCAN+rVV10 single point, with a search for lower electronic states, 25 runs (105 to 142 atoms): 91 to 1,301 s each on 16 vCPUs (AMD EPYC, Intel Xeon).", "r²SCAN+rVV10 relaxation of a molecule in the DFT code, with the learned potential PET-MAD choosing the steps (37 atoms): 74 s on 16 vCPUs (AMD EPYC).", "r²SCAN+rVV10 single point of a molecule in the DFT code, with a search for lower electronic states (37 atoms): 79 s on 16 vCPUs (AMD EPYC).", "search for the step's paths with the learned potential PET-MAD and D3(BJ), 2 runs (142 atoms): 8,109 to 8,755 s each on 32 vCPUs (AMD EPYC).", "first guesses at the step's saddles with the learned potential PET-MAD and D3(BJ), 2 runs (142 atoms): 451 to 542 s each on 16 vCPUs (AMD EPYC).", "searches for saddles and their ends with a learned potential, and not DFT, 6 runs (142 atoms): 31 to 717 s each on one shared H100.", "turning groups about their bonds, with no energies, 2 runs: 3 to 4 s each on 4 vCPUs (AMD EPYC).", "checks of the proposed structures with the learned potential PET-MAD and D3(BJ), 2 runs (142 atoms): 521 to 550 s each on 8 vCPUs (Intel Xeon).", "r²SCAN+rVV10 search for saddles and their ends in the DFT code, with the learned potential PET-MAD choosing the steps, 2 runs (142 atoms): 4,764 to 9,000 s each on 32 vCPUs (AMD EPYC, Intel Xeon).", "r²SCAN+rVV10 relaxation of a molecule in the DFT code, with the learned potential PET-MAD choosing the steps (19 atoms): 35 s on 8 vCPUs (AMD EPYC).", "r²SCAN+rVV10 single point of a molecule in the DFT code, with a search for lower electronic states (19 atoms): 61 s on 8 vCPUs (AMD EPYC).", "rev-vdW-DF2 single point of a molecule in the DFT code, with a search for lower electronic states (37 atoms): 30 s on 16 vCPUs (AMD EPYC).", "optB88-vdW single point of a molecule in the DFT code, with a search for lower electronic states (37 atoms): 22 s on 16 vCPUs (AMD EPYC).", "HSE06-D3(BJ) single point of a molecule in the DFT code, with a search for lower electronic states (37 atoms): 9 s on one H200.", "ωB97M-V single point of a molecule in the DFT code, with a search for lower electronic states (37 atoms): 17 s on one H200.", "rev-vdW-DF2 single point of a molecule in the DFT code, with a search for lower electronic states (19 atoms): 37 s on 8 vCPUs (AMD EPYC).", "optB88-vdW single point of a molecule in the DFT code, with a search for lower electronic states (19 atoms): 38 s on 8 vCPUs (AMD EPYC).", "HSE06-D3(BJ) single point of a molecule in the DFT code, with a search for lower electronic states (19 atoms): 50 s on 16 vCPUs (Intel Xeon).", "ωB97M-V single point of a molecule in the DFT code, with a search for lower electronic states (19 atoms): 60 s on 16 vCPUs (AMD EPYC).", "rev-vdW-DF2 single point, with a search for lower electronic states, 6 runs (105 to 142 atoms): 53 to 211 s each on 16 vCPUs (AMD EPYC, Intel Xeon).", "optB88-vdW single point, with a search for lower electronic states, 6 runs (105 to 142 atoms): 46 to 228 s each on 16 vCPUs (AMD EPYC, Intel Xeon).", "HSE06-D3(BJ) single point, with a search for lower electronic states (105 atoms): 24 s on one H200.", "ωB97M-V single point, with a search for lower electronic states (105 atoms): 50 s on one H200.", "rev-vdW-DF2 single points on 5 structures in the DFT code, with a search for lower electronic states (142 atoms): 1,176 s on 16 vCPUs (Intel Xeon).", "optB88-vdW single points on 5 structures in the DFT code, with a search for lower electronic states (142 atoms): 397 s on 16 vCPUs (AMD EPYC).", "HSE06-D3(BJ) single points on 5 structures in the DFT code, with a search for lower electronic states (142 atoms): 2,625 s on 16 vCPUs (AMD EPYC).", "ωB97M-V single points on 5 structures in the DFT code, with a search for lower electronic states (142 atoms): 10,472 s on 16 vCPUs (AMD EPYC).", "rev-vdW-DF2 single points on 4 structures in the DFT code, with a search for lower electronic states (142 atoms): 1,022 s on 16 vCPUs (Intel Xeon).", "optB88-vdW single points on 4 structures in the DFT code, with a search for lower electronic states (142 atoms): 1,484 s on 16 vCPUs (Intel Xeon).", "HSE06-D3(BJ) single points on 4 structures in the DFT code, with a search for lower electronic states (142 atoms): 2,253 s on 16 vCPUs (AMD EPYC).", "a run of the DFT code that needed more memory (142 atoms): 1,733 s on 16 vCPUs (AMD EPYC).", "ωB97M-V single points on 4 structures in the DFT code, with a search for lower electronic states (142 atoms): 5,651 s on 32 vCPUs (Intel Xeon).", "r²SCAN+rVV10 force constants by finite differences in the DFT code, 38 runs (37 to 142 atoms): 222 to 2,800 s each on 16 vCPUs (AMD EPYC, Intel Xeon).", "HSE06-D3(BJ) single point, with a search for lower electronic states, 5 runs (123 to 142 atoms): 957 to 1,731 s each on 16 vCPUs (Intel Xeon).", "ωB97M-V single point, with a search for lower electronic states, 5 runs (123 to 142 atoms): 1,932 to 7,243 s each on 16 vCPUs (AMD EPYC, Intel Xeon).", "r²SCAN+rVV10 force constants by finite differences in the DFT code (19 atoms): 1,508 s on 8 vCPUs (Intel Xeon)."]}